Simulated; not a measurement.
{"formula": "C8H14AgNO5S", "space_group": "P-1", "property": "band gap", "method": {"name": "HSE06, without phonons or spin–orbit coupling, but for the values that name the coupling", "program": "dft", "known_error": "In our tests on crystals of molecules or rare-gas atoms, HSE06's gap was 2 to 4.6 eV narrower than our G₀W₀'s and 3.8 narrower than one measured band gap, though 0.3 above one edge of absorption."}, "notes": ["Coordinates of k are in the reciprocal axes of the conventional cell."], "caution": "The crystal's structure or ground state is in some doubt; see the notes after the results.", "values": {"band_gap_eV": 4.31, "gap_type": "indirect, but nearly direct", "valence_top_at": "zone-boundary point k = (0.5, 0.5, 0.5)", "conduction_bottom_at": "zone-boundary point k = (0.5, 0, −0.5)", "least_direct_gap_eV": 4.33, "least_direct_gap_at": "zone-boundary point k = (0.5, 0.5, 0.5)", "band_gap_with_spin_orbit_eV": 4.3}, "structure": {"cell": {"a": 6.277, "b": 7.486, "c": 11.853, "alpha": 75.02, "beta": 90.34, "gamma": 88.11}, "sites": [["Ag", "2i", 0.0982, 0.0057, 0.1185], ["C", "2i", 0.0499, 0.2793, 0.2766], ["C", "2i", 0.0982, 0.7135, 0.5], ["C", "2i", 0.1092, 0.2171, 0.4869], ["C", "2i", 0.1539, 0.6475, 0.7102], ["C", "2i", 0.179, 0.7112, 0.382], ["C", "2i", 0.1786, 0.2145, 0.3763], ["C", "2i", 0.2254, 0.6466, 0.5991], ["C", "2i", 0.2529, 0.1468, 0.5912], ["O", "2i", 0.1936, 0.4664, 0.9276], ["O", "2i", 0.1532, 0.7322, 0.0876], ["O", "2i", 0.2906, 0.0663, 0.9105], ["O", "2i", 0.425, 0.725, 0.8552], ["O", "2i", 0.4835, 0.4373, 0.7976], ["N", "2i", 0.1278, 0.2655, 0.1676], ["H", "2i", 0.0721, 0.6397, 0.3366], ["H", "2i", 0.0556, 0.3597, 0.0995], ["H", "2i", 0.0283, 0.656, 0.0942], ["H", "2i", 0.1906, 0.8528, 0.3259], ["H", "2i", 0.1841, 0.0301, 0.6542], ["H", "2i", 0.2769, 0.2535, 0.6377], ["H", "2i", 0.2897, 0.2795, 0.1618], ["H", "2i", 0.3625, 0.9564, 0.8978], ["H", "2i", 0.2756, 0.6553, 0.1251], ["H", "2i", 0.3363, 0.6438, 0.3869], ["H", "2i", 0.3381, 0.1609, 0.3656], ["H", "2i", 0.3844, 0.5903, 0.5911], ["H", "2i", 0.4085, 0.1015, 0.5662], ["H", "2i", 0.37, 0.1731, 0.8713], ["S", "2i", 0.3272, 0.5633, 0.8315]], "relaxed_in": "r²SCAN+rVV10", "starting_structure": "a measured one from the Crystallography Open Database"}, "ground_state": {"method": "r²SCAN+rVV10", "program": "dft", "energy_above_hull_meV_per_atom": 157, "band_gap_eV": 3.38, "magnetic_order": "none"}, "notes_on_the_results": {"notes": ["The gap with spin–orbit coupling is HSE06's, less the 0.01 eV that the coupling takes from the gap in r²SCAN on this structure.", "The remaining notes are on the crystal's structure and ground state.", "The crystal's relaxation moved far from the starting structure.", "Its volume ends 9% smaller than in the measured structure from which it began. The calculation leaves out thermal and zero-point expansion."]}, "run_times": {"this_property": ["HSE06 single point with band energies (60 atoms, 12 k-points, bands at 6 k-points): 46 s on 16 vCPUs (Intel Xeon).", "r²SCAN single point, 2 runs (60 atoms): 11 s (18 k-points) and 53 s (72 k-points) on 16 vCPUs (Intel Xeon).", "r²SCAN single point with band energies, 3 runs (60 atoms, 18 k-points): from 17 s (bands at 15 k-points) to 60 s (bands at 45 k-points) on 16 vCPUs (Intel Xeon), summing to 2.0 min.", "r²SCAN+SOC single point with band energies (60 atoms, 18 k-points, with a search for the band edges over many further k-points): 64 s on 16 vCPUs (Intel Xeon).", "Together these used 78 vCPU-minutes.", "Of these, the runs added for a study of the band edges with spin–orbit coupling (methods run: r²SCAN, r²SCAN+SOC) used 66 vCPU-minutes.", "A calculation may also rest on runs that weren't added for it."]}}